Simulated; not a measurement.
{"title": "Electromigration barriers: the Rh vacancy on RhSi(010)", "crystal": {"formula": "RhSi", "structure": "MnP type", "space group": "Pnma (62)", "r²SCAN conventional cell's edges in Å, and its angles": [5.544, 3.09, 6.379, 90.0, 90.0, 90.0]}, "face": "An ideal cut, bare and relaxed, with no search for a reconstruction or segregation. It has Rh and Si outermost.", "method": "Plane-wave PAW DFT, in a periodic slab of 96 atoms, 7.6 Å thick, with its lowest layers held, about 15 Å of vacuum and a dipole correction, at the perfect crystal's lattice at 0 K, with no spin–orbit coupling or zero-point energy. The learned potential PET-MAD proposed the starting structures, and gives none of the values. Structures and vibrations are r²SCAN's, without spin, with 0.25 eV of Gaussian smearing and k-points about 0.25 Å⁻¹ apart. Energies are single points on an interpolated mesh that is twice as fine, extrapolated from 0.15 eV of smearing to none, each with a search for lower electronic and magnetic states at 0.25 Å⁻¹. PBEsol and RPBE take those structures, scaled to their own volumes of the crystal. The smooth cutoff's middle is 450 eV in r²SCAN and 360 eV in the others. The vibrations of form 2, the saddle of hop 4 and the saddle of hop 9 were run separately, in 24 minutes on an H100, and aren't among its listed runs.", "lab_check": "This method missed its lab check. The main method differed from 11 measured barriers of a metal's own adatom, on faces of Al, Cu, Ir, Rh and W, by 22% on average (9 too high), and gave no value for 1 more. Our limit for passing is 20%. Vacancies, formation energies and compounds' faces are unchecked.", "our_tests": "In r²SCAN, on pure metals, larger slabs moved 47 defects' easiest barriers on average by 5% of their mean size (0.29 eV at most, and 8 by over 10%), their formation energies by 10% (0.22 eV, and 22), and 39 activation energies by 4% (0.28 eV, and 7). Denser k-points moved barriers and activation energies by under 1% on average, and δD's prefactor by up to twofold. Compounds' faces weren't tested so. A search can miss a lower form or route. ", "about": "As this defect travels it carries 1 Rh atom the other way. A migration barrier is the highest saddle of the lowest route found on which the defect advances without end, over the lowest form that has the same atoms, which needn't lie on that route. How much it carries depends on its number too, so the activation energy adds its formation energy, with atoms taken from or given to the bulk. That is an effective energy at 300 °C, with the chemical potentials that the bulk's single defects set at the exact composition. δD is its number per area in equilibrium, with its vibrations' entropy, times its diffusion coefficient and an atom's volume, on a terrace with no steps or thermal expansion. Neither δD nor the activation energy is given where it forms for under 0.15 eV in this slab, since a face with so cheap a defect wouldn't stay as it was cut. Rates are from classical harmonic transition-state theory, with the forms in equilibrium with each other, and are poor for barriers under about 0.15 eV. All methods use r²SCAN's vibrations of all the free atoms, in which any mode under 0.7 THz counts as that, but for a saddle's unstable one. Diffusion is that of a walk on the listed hops. A hop with no prefactor of its own takes that of r²SCAN's limiting one, and a form with no vibrations of its own takes the entropy of r²SCAN's lowest. The walk's count of parallel paths can be threefold off. The temperatures stand for a working chip, an accelerated test and the hottest step in making its wiring, at zero pressure. The current's force isn't calculated here. Lengths are in Å, volumes in Å³, charges in e and moments in μB. Bader charges are rough, and are left out where the program found their basins unstable.", "search": {"about": "The potential tried hops of near atoms of either element into an empty site, and of two in a chain where one alone fell back. The defect had to stay within about 5 Å across, with at most three further misplaced atoms or empty sites, and no deeper than 1.6 Å. That width left out its displaced neighbours. A second search, from another seed, went on from the first. It sought no saddle over 7 eV. r²SCAN screened the likely hops by single points, and refined the lowest routes by climbing-image elastic bands.", "on the potential": {"forms": 158, "elastic bands": 573}, "in r²SCAN": {"single points": 58, "relaxations": 11, "elastic bands": 14}}, "effective formation energy of its lowest form, eV": {"r²SCAN": 0.8}, "supercell": [[11.0889, 6.3786, 0.0], [0.0, 12.7571, 0.0], [0.0, 0.0, 23.0]], "top layers of the clean face, in r²SCAN": {"Si": {"mean Bader charge": 0.9}, "Rh": {"mean Bader charge": -0.89}}, "forms, with energies over each method's lowest": [{"form": 1, "energy, eV": {"r²SCAN": 0.0, "PBEsol": 0.0, "RPBE": 0.0}, "in r²SCAN": {"parts": [{"part": "Rh vacancy", "site's depth under the top": 0.1, "neighbours": {"Si": "1 at 2.20, 1 at 2.24, 1 at 2.29, 1 at 2.40", "Rh": "2 at 2.77"}, "neighbours in the perfect cell": {"Si": "2 at 2.32, 1 at 2.34, 1 at 2.37", "Rh": "2 at 2.83"}, "neighbours' mean Bader charges": {"Rh": -1.06}}], "structure": {"elements, in order": "Si16Rh16Si32Rh31", "positions": [[3.7912, 13.1199, 6.5], [1.019, 2.8265, 6.5], [1.7532, 6.0158, 8.0449], [4.5255, 3.552, 8.0449], [3.7912, 6.7414, 6.5], [1.019, 9.2051, 6.5], [1.7532, 12.3944, 8.0449], [4.5255, 9.9306, 8.0449], [9.3357, 6.7414, 6.5], [6.5634, 9.2051, 6.5], [7.2977, 12.3944, 8.0449], [10.0699, 9.9306, 8.0449], [9.3357, 13.1199, 6.5], [6.5634, 15.5836, 6.5], [7.2977, 6.0158, 8.0449], [10.0699, 16.3092, 8.0449], [2.7837, 4.4812, 6.5], [0.0115, 5.0866, 6.5], [2.7607, 1.8973, 8.0449], [11.0774, 7.6705, 8.0449], [2.7837, 10.8598, 6.5], [0.0115, 11.4652, 6.5], [2.7607, 8.2759, 8.0449], [11.0774, 14.0491, 8.0449], [8.3282, 10.8598, 6.5], [5.5559, 11.4652, 6.5], [8.3052, 8.2759, 8.0449], [5.5329, 7.6705, 8.0449], [8.3282, 17.2384, 6.5], [5.5559, 5.0866, 6.5], [8.3052, 14.6545, 8.0449], [5.5329, 14.0491, 8.0449], [3.7903, 13.1067, 9.6008], [1.019, 2.8326, 9.6008], [1.7373, 6.0232, 11.1212], [4.5262, 3.5614, 11.1254], [3.7889, 13.172, 12.695], [1.1133, 2.7533, 12.7472], [1.7351, 6.1397, 14.0935], [4.3638, 3.3148, 13.9911], [3.7984, 6.7395, 9.6104], [1.0231, 9.2157, 9.609], [1.7515, 12.3746, 11.159], [4.5237, 9.9461, 11.137], [3.8182, 6.7359, 12.7276], [1.0416, 9.2119, 12.7403], [1.6429, 12.4814, 14.1691], [4.5014, 9.7913, 14.1449], [9.342, 6.7319, 9.6097], [6.5699, 9.2152, 9.6077], [7.2867, 12.3811, 11.1471], [10.0813, 9.9266, 11.1478], [9.3582, 6.7573, 12.7182], [6.5791, 9.2036, 12.722], [7.258, 12.5136, 14.1273], [10.0718, 9.786, 14.0986], [9.3364, 13.1143, 9.6144], [6.5733, 15.5923, 9.6051], [7.2919, 5.9984, 11.1452], [10.0567, 16.3168, 11.1373], [9.3542, 13.1149, 12.7368], [6.5671, 15.5713, 12.7538], [7.2594, 6.1434, 14.1221], [10.0219, 16.163, 14.1213], [2.7899, 4.4862, 9.5839], [0.0187, 5.0871, 9.5889], [2.7556, 1.9161, 11.103], [11.0806, 7.6459, 11.1236], [2.7828, 4.4526, 12.7124], [0.0247, 5.0508, 12.7507], [11.0754, 7.6572, 14.094], [2.7919, 10.8616, 9.5872], [0.0199, 11.4627, 9.5836], [2.7532, 8.3055, 11.1251], [11.0671, 14.0432, 11.1198], [2.7724, 10.952, 12.8615], [-0.0036, 11.4353, 12.7591], [2.706, 8.254, 14.0632], [11.0172, 14.0637, 14.0758], [8.338, 10.8619, 9.5913], [5.5636, 11.4668, 9.5829], [8.3033, 8.2886, 11.1162], [5.5268, 7.658, 11.114], [8.3364, 10.882, 12.7556], [5.5425, 11.4344, 12.7628], [8.2558, 8.2637, 14.0739], [5.4794, 7.6863, 14.0746], [8.3357, 17.2371, 9.5845], [5.5642, 5.0886, 9.578], [8.2922, 14.6638, 11.1291], [5.5214, 14.0417, 11.1072], [8.3193, 17.2654, 12.7843], [5.551, 5.0522, 12.7434], [8.2248, 14.6225, 14.088], [5.3908, 14.0334, 14.0515]]}}}, {"form": 2, "energy, eV": {"r²SCAN": 0.01, "PBEsol": 0.1, "RPBE": 0.01}, "in r²SCAN": {"parts": [{"part": "Si vacancy", "site's depth under the top": 0.0}, {"part": "Si on Rh's site", "site's depth under the top": 0.1}], "the parts' distances from each other, from an antisite's lattice site": [2.32], "its vibrations' entropy over form 1's, in k": -1.5, "its share of these defects at 300 °C": 0.16}}, {"form": 3, "energy, eV": {"r²SCAN": 0.31, "PBEsol": 0.31, "RPBE": 0.26}, "in r²SCAN": {"parts": [{"part": "Si vacancy", "site's depth under the top": 0.0}, {"part": "Si on Rh's site", "site's depth under the top": 0.1}], "the parts' distances from each other, from an antisite's lattice site": [2.37]}}, {"form": 4, "energy, eV": {"r²SCAN": 0.33, "PBEsol": 0.44, "RPBE": 0.24}, "in r²SCAN": {"parts": [{"part": "Si vacancy", "site's depth under the top": 0.0}, {"part": "Rh vacancy", "site's depth under the top": 0.1}, {"part": "Si adatom", "height over the top": 0.72, "straight beneath": "no atom", "neighbours": {"Si": "2 at 2.39, 1 at 2.52", "Rh": "1 at 2.41, 2 at 2.74"}}], "the parts' distances from each other": [2.37, 4.19, 2.95]}}, {"form": 5, "energy, eV": {"r²SCAN": 0.71, "PBEsol": 0.79, "RPBE": 0.56}, "in r²SCAN": {"parts": [{"part": "Si vacancy", "site's depth under the top": 0.0}, {"part": "Si on Rh's site", "site's depth under the top": 0.1}], "the parts' distances from each other, from an antisite's lattice site": [2.37], "other atoms far off any site, with that distance": [["Rh", 1.5], ["Si", 0.8]]}}, {"form": 6, "energy, eV": {"r²SCAN": 1.06, "PBEsol": 1.17, "RPBE": 0.97}, "in r²SCAN": {"parts": [{"part": "Si vacancy", "site's depth under the top": 1.4}, {"part": "Rh vacancy", "site's depth under the top": 0.1}, {"part": "Si adatom", "height over the top": 0.37, "straight beneath": "no atom", "neighbours": {"Rh": "1 at 2.34, 1 at 2.48, 1 at 2.58", "Si": "2 at 2.35"}}], "the parts' distances from each other": [2.31, 2.04, 2.86], "other atoms far off any site, with that distance": [["Si", 1.56]]}}, {"form": 7, "energy, eV": {"r²SCAN": 1.29, "PBEsol": 1.32, "RPBE": 1.17}, "in r²SCAN": {"parts": [{"part": "Rh vacancy", "site's depth under the top": 1.4}]}}, {"form": 8, "energy, eV": {"r²SCAN": 2.04, "PBEsol": 2.16, "RPBE": 1.92}, "in r²SCAN": {"parts": [{"part": "Rh vacancy", "site's depth under the top": 1.4}], "other atoms far off any site, with that distance": [["Si", 1.51]]}}, {"form": 9, "energy, eV": {"r²SCAN": 2.13, "PBEsol": 2.29, "RPBE": 1.98}, "in r²SCAN": {"parts": [{"part": "Rh vacancy", "site's depth under the top": 1.4}, {"part": "Rh vacancy", "site's depth under the top": 0.1}, {"part": "Rh on Si's site", "site's depth under the top": 1.4}, {"part": "Si adatom", "height over the top": 0.54, "straight beneath": "no atom", "neighbours": {"Rh": "1 at 2.29, 1 at 2.37, 1 at 2.41", "Si": "1 at 2.31, 1 at 2.75"}}], "the parts' distances from each other, from an antisite's lattice site": [3.97, 2.46, 2.46, 2.31, 3.12, 2.33], "other atoms far off any site, with that distance": [["Si", 1.47], ["Rh", 1.26], ["Si", 0.94]]}}], "hops, with energies likewise": [{"hop": 1, "from form": 1, "to form": 3, "moves": ["Si goes 1.82 Å, from Si's site to Rh's site"], "saddle, eV": {"r²SCAN": 0.36, "PBEsol": 0.31, "RPBE": 0.29}}, {"hop": 2, "from form": 3, "to form": 5, "moves": ["Rh goes 1.35 Å, from Rh's site to off the sites"], "saddle, eV": {"r²SCAN": 0.78, "PBEsol": 0.87, "RPBE": 0.65}}, {"hop": 3, "from form": 5, "to form": 1, "moves": ["Rh goes 1.71 Å, from off the sites to Rh's site", "Si goes 1.59 Å, from Rh's site to Si's site"], "saddle, eV": {"r²SCAN": 1.01, "PBEsol": 1.04}, "r²SCAN Vineyard prefactor from form 1, THz": 380.0}, {"hop": 4, "from form": 1, "to form": 1, "moves": ["Rh goes 2.71 Å, from Rh's site to Rh's site"], "saddle, eV": {"r²SCAN": 1.12, "PBEsol": 1.23, "RPBE": 0.95}, "r²SCAN Vineyard prefactor from form 1, THz": 24.0}, {"hop": 5, "from form": 4, "to form": 3, "moves": ["Si goes 3.14 Å, from off the sites to Rh's site"], "saddle, eV": {"r²SCAN": 1.17, "PBEsol": 1.3, "RPBE": 1.04}}, {"hop": 6, "from form": 6, "to form": 4, "moves": ["Si goes 1.92 Å, from off the sites to Si's site"], "saddle, eV": {"r²SCAN": 1.19, "PBEsol": 1.19, "RPBE": 1.02}}, {"hop": 7, "from form": 8, "to form": 7, "moves": ["Si goes 1.5 Å, from off the sites to Si's site"], "saddle, eV": {"r²SCAN": 2.05, "PBEsol": 2.14, "RPBE": 1.92}}, {"hop": 8, "from form": 7, "to form": 1, "moves": ["Rh goes 2.83 Å, from Rh's site to Rh's site"], "saddle, eV": {"r²SCAN": 2.24, "PBEsol": 2.27, "RPBE": 2.05}}, {"hop": 9, "from form": 8, "to form": 9, "moves": ["Rh goes 1.49 Å, from Rh's site to off the sites", "Si goes 1.42 Å, from Si's site to off the sites"], "saddle, eV": {"r²SCAN": 2.5, "PBEsol": 2.6, "RPBE": 2.34}, "r²SCAN Vineyard prefactor from form 1, THz": 86.0}, {"hop": 10, "from form": 4, "to form": 9, "moves": ["Rh goes 2.25 Å, from Rh's site to off the sites", "Si goes 2.16 Å, from Si's site to off the sites"], "saddle, eV": {"r²SCAN": 2.75, "PBEsol": 2.84, "RPBE": 2.44}, "r²SCAN Vineyard prefactor from form 1, THz": 170.0}], "directions": {"along [100]": {"the hops in one period of r²SCAN's route, each in some orientation and sense": [3, 1, 2, 3, 1, 2], "limiting hop": {"r²SCAN": 3, "PBEsol": 3, "RPBE": 3}, "migration barrier, eV": {"r²SCAN": 1.01, "PBEsol": 1.04}, "activation energy, with its formation, eV": {"r²SCAN": 1.81, "PBEsol": 1.89, "RPBE": 1.58, "spread": "0.31 eV, or 17% of their mean size"}, "rates": {"r²SCAN unstable mode, i THz": 3.0, "r²SCAN Vineyard prefactor from form 1, in the fixed cell, THz": 380.0, "log10 of the passages over one such saddle each way, per second, over the number of defects in the lowest form": {"100 °C": {"r²SCAN": 0.9, "PBEsol": 0.6, "RPBE": 3.1, "spread": 2.5}, "300 °C": {"r²SCAN": 5.7, "PBEsol": 5.4, "RPBE": 7.1, "spread": 1.7}, "400 °C": {"r²SCAN": 7.0, "PBEsol": 6.8, "RPBE": 8.2, "spread": 1.4}}}, "log10 of the defect's own diffusion coefficient at 300 °C, in cm²/s": {"r²SCAN": -9.5, "PBEsol": -9.7, "RPBE": -8.1}, "log10 of δD, in cm³/s": {"100 °C": {"r²SCAN": -32.3, "PBEsol": -33.3, "RPBE": -29.1, "spread": 4.2}, "300 °C": {"r²SCAN": -23.7, "PBEsol": -24.4, "RPBE": -21.7, "spread": 2.7}, "400 °C": {"r²SCAN": -21.4, "PBEsol": -21.9, "RPBE": -19.6, "spread": 2.3}}, "limiting saddle, in r²SCAN": {"moving atoms": [{"element": "Rh", "off the straight line": 0.38, "neighbours": {"Si": "1 at 2.21, 1 at 2.28, 1 at 2.43, 1 at 2.77"}, "Bader charge": -1.02}, {"element": "Si", "off the straight line": 0.04, "neighbours": {"Rh": "1 at 2.26, 1 at 2.30, 1 at 2.77, 1 at 2.83", "Si": "1 at 2.76, 1 at 2.96, 1 at 2.97"}, "Bader charge": 0.78}], "structure": {"elements, in order": "Si16Rh16Si32Rh31", "positions": [[3.7912, 13.1199, 6.5], [1.019, 2.8265, 6.5], [1.7532, 6.0158, 8.0449], [4.5255, 3.552, 8.0449], [3.7912, 6.7414, 6.5], [1.019, 9.2051, 6.5], [1.7532, 12.3944, 8.0449], [4.5255, 9.9306, 8.0449], [9.3357, 6.7414, 6.5], [6.5634, 9.2051, 6.5], [7.2977, 12.3944, 8.0449], [10.0699, 9.9306, 8.0449], [9.3357, 13.1199, 6.5], [6.5634, 15.5836, 6.5], [7.2977, 6.0158, 8.0449], [10.0699, 16.3092, 8.0449], [2.7837, 4.4812, 6.5], [0.0115, 5.0866, 6.5], [2.7607, 1.8973, 8.0449], [11.0774, 7.6705, 8.0449], [2.7837, 10.8598, 6.5], [0.0115, 11.4652, 6.5], [2.7607, 8.2759, 8.0449], [11.0774, 14.0491, 8.0449], [8.3282, 10.8598, 6.5], [5.5559, 11.4652, 6.5], [8.3052, 8.2759, 8.0449], [5.5329, 7.6705, 8.0449], [8.3282, 17.2384, 6.5], [5.5559, 5.0866, 6.5], [8.3052, 14.6545, 8.0449], [5.5329, 14.0491, 8.0449], [3.804, 13.1161, 9.6185], [1.0391, 2.8602, 9.5802], [1.729, 5.9634, 11.1751], [4.5222, 3.5998, 11.1873], [3.7548, 13.0956, 12.8016], [1.0374, 2.7369, 12.6742], [1.7157, 6.1283, 14.2012], [4.5252, 3.4521, 14.1764], [3.7899, 6.7285, 9.6176], [1.0258, 9.1962, 9.622], [1.7724, 12.3607, 11.1568], [4.4928, 9.9425, 11.1642], [3.8142, 6.7554, 12.7424], [1.0455, 9.2012, 12.7549], [1.2933, 12.8861, 14.0432], [4.4858, 9.7963, 14.1184], [9.3361, 6.7161, 9.5635], [6.5543, 9.221, 9.5975], [7.2656, 12.4076, 11.1352], [10.0926, 9.9782, 11.1704], [9.4065, 6.7614, 12.4368], [6.5981, 9.1397, 12.7003], [7.252, 12.5309, 14.0785], [9.6177, 9.4004, 14.0111], [9.3426, 13.1223, 9.6238], [6.561, 15.5841, 9.6311], [7.2856, 5.97, 11.1689], [10.0483, 16.3113, 11.1382], [9.3793, 13.0401, 12.7755], [6.6007, 15.6252, 12.7829], [7.4921, 6.398, 14.2221], [10.0574, 16.1414, 14.1311], [2.7949, 4.4859, 9.5908], [0.0203, 5.0884, 9.5717], [2.766, 1.9128, 11.121], [11.1103, 7.6348, 11.0373], [2.7551, 4.533, 12.8346], [-0.054, 4.785, 13.0661], [13.7369, 8.3131, 14.0622], [2.7894, 10.8556, 9.574], [0.0181, 11.4413, 9.5883], [2.7543, 8.2745, 11.1272], [11.0715, 13.9986, 11.144], [2.7992, 10.8698, 12.758], [0.0038, 11.4713, 12.773], [2.7185, 8.2534, 14.1059], [11.0319, 14.0182, 14.0712], [8.3353, 10.8818, 9.596], [5.559, 11.4667, 9.5998], [8.3203, 8.3257, 11.0571], [5.5404, 7.6395, 11.1225], [8.2913, 10.797, 12.7244], [5.5533, 11.4266, 12.7749], [9.7564, 7.1917, 14.5758], [5.5582, 7.6644, 14.1147], [8.3311, 17.236, 9.5729], [5.5634, 5.0811, 9.5891], [8.2998, 14.6792, 11.1497], [5.5204, 14.0605, 11.1577], [8.3341, 17.3709, 12.9136], [5.5628, 5.0796, 12.8101], [8.258, 14.6236, 14.07], [5.4526, 14.0784, 14.0833]]}}}, "across [100]": {"the hops in one period of r²SCAN's route, each in some orientation and sense": [10, 9, 7, 8, 1, 5], "limiting hop": {"r²SCAN": 10, "PBEsol": 10, "RPBE": 10}, "migration barrier, eV": {"r²SCAN": 2.75, "PBEsol": 2.84, "RPBE": 2.44, "spread": "0.40 eV, or 15% of their mean size"}, "activation energy, with its formation, eV": {"r²SCAN": 3.54, "PBEsol": 3.69, "RPBE": 3.18, "spread": "0.51 eV, or 15% of their mean size"}, "rates": {"r²SCAN unstable mode, i THz": 2.8, "r²SCAN Vineyard prefactor from form 1, in the fixed cell, THz": 170.0, "log10 of the passages over one such saddle each way, per second, over the number of defects in the lowest form": {"100 °C": {"r²SCAN": -22.9, "PBEsol": -24.2, "RPBE": -18.8, "spread": 5.4}, "300 °C": {"r²SCAN": -9.9, "PBEsol": -10.8, "RPBE": -7.3, "spread": 3.5}, "400 °C": {"r²SCAN": -6.3, "PBEsol": -7.1, "RPBE": -4.1, "spread": 3.0}}}, "log10 of the defect's own diffusion coefficient at 300 °C, in cm²/s": {"r²SCAN": -24.4, "PBEsol": -25.2, "RPBE": -21.8}, "log10 of δD, in cm³/s": {"100 °C": {"r²SCAN": -55.3, "PBEsol": -57.3, "RPBE": -50.4, "spread": 6.9}, "300 °C": {"r²SCAN": -38.6, "PBEsol": -39.9, "RPBE": -35.4, "spread": 4.5}, "400 °C": {"r²SCAN": -34.0, "PBEsol": -35.1, "RPBE": -31.3, "spread": 3.8}}, "limiting saddle, in r²SCAN": {"moving atoms": [{"element": "Rh", "off the straight line": 0.94, "neighbours": {"Si": "1 at 2.21, 1 at 2.35, 1 at 2.42, 1 at 2.56, 1 at 2.62, 1 at 2.85", "Rh": "1 at 2.66"}, "Bader charge": -0.99}, {"element": "Si", "off the straight line": 0.32, "neighbours": {"Rh": "1 at 2.22, 1 at 2.35, 1 at 2.37, 1 at 2.41", "Si": "1 at 2.64, 1 at 2.79"}, "Bader charge": 1.14}], "structure": {"elements, in order": "Si16Rh16Si32Rh31", "positions": [[3.7912, 13.1199, 6.5], [1.019, 2.8265, 6.5], [1.7532, 6.0158, 8.0449], [4.5255, 3.552, 8.0449], [3.7912, 6.7414, 6.5], [1.019, 9.2051, 6.5], [1.7532, 12.3944, 8.0449], [4.5255, 9.9306, 8.0449], [9.3357, 6.7414, 6.5], [6.5634, 9.2051, 6.5], [7.2977, 12.3944, 8.0449], [10.0699, 9.9306, 8.0449], [9.3357, 13.1199, 6.5], [6.5634, 15.5836, 6.5], [7.2977, 6.0158, 8.0449], [10.0699, 16.3092, 8.0449], [2.7837, 4.4812, 6.5], [0.0115, 5.0866, 6.5], [2.7607, 1.8973, 8.0449], [11.0774, 7.6705, 8.0449], [2.7837, 10.8598, 6.5], [0.0115, 11.4652, 6.5], [2.7607, 8.2759, 8.0449], [11.0774, 14.0491, 8.0449], [8.3282, 10.8598, 6.5], [5.5559, 11.4652, 6.5], [8.3052, 8.2759, 8.0449], [5.5329, 7.6705, 8.0449], [8.3282, 17.2384, 6.5], [5.5559, 5.0866, 6.5], [8.3052, 14.6545, 8.0449], [5.5329, 14.0491, 8.0449], [3.8031, 13.1141, 9.6146], [1.0316, 2.8424, 9.5917], [1.7927, 5.9246, 11.2481], [4.517, 3.6055, 11.187], [3.695, 13.1398, 12.8953], [1.2553, 3.8485, 14.7197], [1.8251, 6.1762, 14.4821], [4.7181, 3.4513, 14.2707], [3.793, 6.7111, 9.6192], [1.0478, 9.2031, 9.6178], [1.7929, 12.3584, 11.2247], [4.5022, 9.9283, 11.1671], [3.842, 6.7369, 12.7909], [1.0901, 9.2046, 12.7636], [1.3183, 14.5982, 12.9991], [4.5223, 9.8149, 14.1272], [9.3386, 6.6906, 9.5719], [6.5279, 9.2039, 9.6074], [7.2923, 12.4144, 11.1375], [9.8692, 9.8532, 10.9301], [9.4177, 6.7825, 12.7204], [6.6135, 9.2052, 12.725], [7.3453, 12.5117, 14.0857], [10.1183, 9.8443, 14.0324], [9.3662, 13.1263, 9.6212], [6.5623, 15.5811, 9.6251], [7.2999, 5.9663, 11.1544], [10.0809, 16.3386, 11.1527], [9.4519, 13.1086, 12.724], [6.6365, 15.573, 12.729], [7.3547, 6.1975, 14.1481], [10.0923, 16.1892, 14.1042], [2.8035, 4.4713, 9.5651], [0.0432, 5.1027, 9.5704], [2.7496, 1.9225, 11.0642], [11.0751, 7.631, 11.1319], [2.9729, 4.5602, 13.0429], [0.5433, 3.9058, 12.1952], [13.967, 8.4315, 14.571], [2.7999, 10.87, 9.5889], [0.0343, 11.4531, 9.5781], [2.7627, 8.2299, 11.1307], [11.0999, 14.0083, 11.1622], [2.8895, 10.833, 12.6991], [0.0299, 11.4248, 12.6729], [2.7435, 8.2753, 14.1157], [11.0628, 14.0362, 14.1361], [8.3021, 10.8641, 9.5594], [5.5597, 11.4662, 9.612], [8.2606, 8.2276, 11.0711], [5.5205, 7.6437, 11.1442], [8.4416, 10.8875, 12.7065], [5.6158, 11.4641, 12.7548], [8.3531, 8.3185, 14.0621], [5.5335, 7.7034, 14.1131], [8.3469, 17.2206, 9.5764], [5.5755, 5.0789, 9.5924], [8.3239, 14.6794, 11.1276], [5.519, 14.0634, 11.1489], [8.3841, 17.2808, 12.8083], [5.6656, 5.0592, 12.8314], [8.3068, 14.618, 14.0781], [5.513, 14.0391, 14.0844]]}}}}, "for reference, copper's vacancy on (111), calculated alike": {"migration barrier, eV": {"r²SCAN": 0.74, "PBEsol": 0.75, "RPBE": 0.63}, "activation energy, with its formation, eV": {"r²SCAN": 1.61, "PBEsol": 1.68, "RPBE": 1.35}}, "doubts": ["Some of these results are doubtful; see the notes after them."], "notes_on_the_results": {"doubts": ["The potential's search left paths untried or unsettled that might be lower."]}, "run_times": ["r²SCAN relaxation of the crystal, and its stresses in each functional, in the DFT code (8 atoms): 112 s on 16 vCPUs (AMD EPYC).", "r²SCAN relaxation of the clean face in the DFT code (24 atoms): 17 s on 16 vCPUs (AMD EPYC).", "r²SCAN relaxation, 14 runs (95 to 96 atoms): 9 to 21 s each on one H100.", "r²SCAN single point, with a search for lower electronic states, in the DFT code, 20 runs (95 to 96 atoms): 24 to 48 s each on one H100.", "PBEsol single point, with a search for lower electronic states, in the DFT code, 20 runs (95 to 96 atoms): 14 to 31 s each on one H100.", "RPBE single point, with a search for lower electronic states, in the DFT code, 20 runs (95 to 96 atoms): 15 to 31 s each on one H100.", "r²SCAN vibrations in the DFT code (96 atoms): 72 s on one H100.", "search for forms and paths on a learned potential (95 atoms): 4,947 s on 16 vCPUs (Intel Xeon).", "r²SCAN single points on proposed structures in the DFT code, 11 runs (95 atoms): 11 to 27 s each on one H100.", "r²SCAN climbing-image elastic band in the DFT code, 16 runs (95 atoms): 22 to 50 s each on one H100.", "r²SCAN vibrations, for some of the atoms, in the DFT code, 12 runs (95 atoms): 113 to 133 s each on one H100.", "search for forms and paths on a learned potential (95 atoms): 5,058 s on 32 vCPUs (AMD EPYC).", "r²SCAN climbing-image elastic band in the DFT code (95 atoms): 2,446 s on 16 vCPUs (Intel Xeon)."]}